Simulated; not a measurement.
{"formula": "NaH3Se2O6", "space_group": "P2_1/c", "property": "lattice thermal conductivity", "of": {"temperature_K": 300}, "method": {"name": "harmonic phonons by finite displacements in r²SCAN", "program": "Our DFT code for the forces and phonopy 4.13 for the interpolation, with our own scripts for the force constants and sums", "known_error": "In our tests of r²SCAN, 11 of 136 crystals with a measured structure had an imaginary mode, and in 7 crystals whose lowest mode was at 20i to 73i cm⁻¹, VASP's lay within 9 cm⁻¹ of it."}, "notes": ["The remaining notes are on the crystal's structure and ground state.", "The gap in r²SCAN is typically 20 to 30% too narrow, by our tests."], "caution": "Some of these results are doubtful; see the notes after them.", "values": {"conductivity_W_per_m_K": null}, "structure": {"cell": {"a": 5.804, "b": 4.853, "c": 11.564, "beta": 118.19}, "sites": [["Na", "2a", 0, 0, 0], ["H", "2b", 0.5, 0, 0], ["H", "4e", 0.2774, 0.0424, 0.6653], ["Se", "4e", 0.3274, 0.6195, 0.832], ["O", "4e", 0.1463, 0.7089, 0.1936], ["O", "4e", 0.332, 0.6741, 0.4531], ["O", "4e", 0.3519, 0.2099, 0.6415]], "relaxed_in": "r²SCAN", "starting_structure": "a calculated one from the Materials Cloud three-dimensional crystals database, as copied in the data set Massive Atomic Diversity"}, "ground_state": {"method": "r²SCAN", "program": "our DFT code", "energy_above_hull_meV_per_atom": 0, "magnetic_order": "none"}, "notes_on_the_results": {"notes": ["No conductivity was calculated, since the Boltzmann equation needs every phonon to be real.", "There are imaginary modes at 8 of the 8 wavevectors that were calculated. The lowest calculated mode is 736i cm⁻¹ at Γ. It has 73% of its kinetic energy on H and 20% on O. H moves furthest. So the crystal would distort at 0 K, unless zero-point motion prevents it. Heat can make such a structure stable, which harmonic phonons can't show."]}, "run_times": {"this_property": ["Our DFT code, r²SCAN single point, 43 runs (24 atoms, 32 k-points): 14 to 22 s each on 4 vCPUs (AMD EPYC), summing to 13 min.", "Our DFT code, r²SCAN single point, 129 runs (48 atoms, 16 k-points): 9 to 20 s each on 16 vCPUs (AMD EPYC), summing to 28 min.", "Our DFT code, r²SCAN DFPT permittivity and Born charges with their ground state (24 atoms, 36 k-points, further k-points of its own for the field's response): 28 s on 16 vCPUs (Intel Xeon).", "phonopy, phonon spectrum and thermal properties from given force constants (24 atoms): 8 s on 4 vCPUs (AMD EPYC).", "phonopy, phonon density of states from given force constants (24 atoms): 3 s on 4 vCPUs (AMD EPYC).", "Together these used 8.5 vCPU-hours."]}}